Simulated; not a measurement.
{"formula": "NiZr6Cl15", "space_group": "Im-3m", "property": "magnetocrystalline anisotropy and orbital moments", "method": {"name": "r²SCAN with spin–orbit coupling, by second variation with a local stand-in for r²SCAN's exchange–correlation kernel in the spins' response", "program": "dft", "known_error": "On 20 ferromagnetic metals in our tests, given their measured structures and orders, it had the measured easy direction for 15 and the anisotropy constant within a factor of two for 10, but another order can reverse its sign."}, "notes": ["These values belong to the calculated collinear order, which may well not be the real one, and another order would have others.", "The finest k-mesh has 125 points, with 287 empty bands and a smearing of 0.1 eV.", "By its cubic symmetry the crystal has no anisotropy of second order.", "The remaining notes are on the crystal's structure and ground state.", "Without a U, r²SCAN can turn an insulating oxide or halide with moments into a metal.", "r²SCAN can give a metal moments that are too large, or that the real one lacks, and can choose the wrong order."], "caution": "The crystal's structure or ground state is in some doubt; see the notes after the results.", "values": {"anisotropy_constant_MJ_per_m3": null}, "structure": {"cell": {"a": 10.272}, "sites": [["Ni", "2a", 0, 0, 0], ["Zr", "12e", 0.2416, 0, 0], ["Cl", "6b", 0, 0.5, 0.5], ["Cl", "24h", 0, 0.2476, 0.2476]], "relaxed_in": "r²SCAN", "starting_structure": "a calculated one from the Materials Project"}, "ground_state": {"method": "r²SCAN", "program": "dft", "energy_above_hull_meV_per_atom": 0, "magnetic_order": "ferromagnetic", "kind_of_order_is_decided_in_this_method": false}, "notes_on_the_results": {"notes": ["None of the figures below is given as a value, since it is an oxide or a halide that comes out as a metal, which is often false and then spoils the anisotropy.", "Spin–orbit coupling is added to the collinear state by second variation. In r²SCAN the spin moments within atomic spheres are Ni 0.30, Zr 0.06 μB.", "Orbital moments within atomic spheres, in second variation, with the spins along a, and positive where parallel to the atom's spin: Ni 0.005; Zr −0.003 μB.", "The remaining notes are on the crystal's structure and ground state.", "The magnetic order is undecided, since the lowest states are too close to rank with confidence.", "The ground state's Fermi level lies about 0.2 eV above a gap of about 0.9 eV, with 1 electron between them for every 22 atoms."]}, "run_times": {"this_property": ["r²SCAN single point with force-theorem magnetic anisotropy (22 atoms, 5×5×5 k-mesh, spin-polarised): 54 s on 16 vCPUs (AMD EPYC)."]}}